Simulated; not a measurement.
{"formula": "CuFeAlO4", "space_group": "P4_122", "property": "a calculation that gave no result", "of": {"calculation": "the spins' linear response", "settings": {"transition": "Curie", "functional": "r2SCAN"}}, "method": {"name": "the spins' linear response, for the crystal as relaxed in r²SCAN+U (U = 3 eV on Cu and 2.5 eV on Fe)", "program": "dft"}, "notes": ["The remaining notes are on the crystal's structure and ground state.", "In our tests on ten oxides and oxychlorides of divalent Cu, the gap in r²SCAN with a U missed measured ones by 0.4 eV on average, and was from 1.0 too narrow to 0.4 too wide.", "r²SCAN+U can choose the wrong magnetic order, or give one to a crystal that really has none.", "Where Cu is beyond divalent, the gap and the moments can be false: r²SCAN with a U gave both to LaCuO₃, whose films are paramagnetic metals (Wang et al., arXiv:2504.07369, 2025)."], "caution": "The crystal's structure or ground state is in some doubt; see the notes after the results.", "structure": {"cell": {"a": 5.991, "c": 7.772}, "sites": [["Cu", "4c", 0.2545, 0.2545, 0.375], ["Fe", "4a", 0, 0.2552, 0], ["Al", "4b", 0.5, 0.2559, 0], ["O", "8d", 0.0393, 0.2629, 0.7432], ["O", "8d", 0.2624, 0.469, 0.9933]], "relaxed_in": "r²SCAN+U (U = 3 eV on Cu and 2.5 eV on Fe)", "starting_structure": "a calculated one from the Open Quantum Materials Database"}, "ground_state": {"method": "r²SCAN+U", "program": "dft", "energy_above_hull_meV_per_atom": 70, "magnetic_order": "ferrimagnetic", "kind_of_order_is_decided_in_this_method": false}, "notes_on_the_results": {"notes": ["The calculation in r²SCAN gave no ordering temperature. The response leaves out the U with which the crystal was relaxed. In this calculation its electrons settled in a metallic state, which is probably not their lowest, so there are no values.", "The remaining notes are on the crystal's structure and ground state.", "The magnetic order is undecided, since the lowest states are too close to rank with confidence.", "The gap depends on the order: in r²SCAN+U and on the same k-points, another state, with opposed spins and no net moment, has a gap that is 0.39 eV wider."]}, "run_times": {"this_calculation": ["r²SCAN single point (28 atoms, 64 k-points, spin-polarised, light settings): 81 s on 4 vCPUs (Intel Xeon)."]}}